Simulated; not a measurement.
{"material": "amorphous Ga₂₄Sb₁₈Se₅₈", "nominal_atomic_percent": {"Ga": 24.0, "Sb": 18.0, "Se": 58.0}, "how_its_cells_were_made": "A learned potential (a NEP) cooled 6 melts of about 100 atoms (starting temperature 1200 K) at 0.7 K/ps, under 0.3 GPa, and another, PET-MAD, annealed them. VASP, in r²SCAN+rVV10 without spin, then relaxed each glass's atoms and volume at 0 K. The melts were cooled under a load, which was chosen to bring six trial glasses near their measured densities. So fast a quench leaves more disorder than a real glass has, and the composition may really crystallise or unmix.", "cell": "Number 6 of 6. One cell's values scatter about the glass's.", "atoms_in_the_cell": {"Ga": 24, "Sb": 18, "Se": 58}, "structure": {"method": "A learned potential's quench, last relaxed in r²SCAN+rVV10 by our DFT code.", "cubic_cell_side_angstrom": 14.145, "positions_angstrom": {"Ga": [[12.06, 12.15, 1.31], [5.93, 5.47, 7.28], [4.91, 2.82, 4.44], [2.4, 10.85, 4.78], [8.04, 1.77, 2.7], [7.59, 8.29, 11.75], [1.72, 11.69, 8.31], [2.12, 3.54, 6.79], [5.58, 9.09, 5.07], [12.73, 12.65, 5.12], [9.73, 9.86, 9.61], [4.12, 4.14, 10.12], [6.69, 2.2, 12.0], [5.51, 13.25, 4.15], [9.76, 9.26, 0.68], [6.65, 10.42, 2.4], [4.4, 1.21, 1.33], [13.05, 5.57, 6.91], [0.7, 6.13, 1.0], [3.49, 14.08, 6.41], [12.1, 12.24, 8.78], [7.63, 2.95, 9.17], [11.54, 1.05, 2.89], [7.21, 8.9, 8.34]], "Sb": [[10.19, 1.48, 11.21], [12.18, 8.72, 5.98], [5.34, 10.77, 13.01], [3.75, 8.65, 1.19], [11.72, 4.97, 13.31], [13.62, 12.58, 11.76], [7.28, 12.69, 10.41], [7.04, 4.53, 0.86], [3.08, 7.51, 12.16], [0.67, 0.59, 0.71], [10.27, 5.31, 1.66], [10.47, 3.45, 5.18], [12.72, 2.15, 6.71], [1.86, 7.07, 4.16], [12.52, 7.6, 12.43], [3.37, 8.12, 9.3], [12.67, 9.0, 3.1], [0.6, 4.16, 10.9]], "Se": [[0.15, 3.94, 5.44], [0.31, 12.21, 0.94], [11.13, 13.11, 6.84], [0.38, 11.19, 6.09], [0.24, 8.2, 14.08], [1.42, 9.84, 9.7], [2.97, 5.95, 1.86], [4.06, 4.69, 5.75], [8.38, 11.13, 1.06], [1.71, 9.47, 2.86], [0.25, 7.57, 6.78], [3.49, 9.19, 6.09], [8.12, 0.23, 12.4], [3.05, 0.14, 13.9], [9.54, 0.94, 4.38], [5.7, 0.93, 5.81], [3.16, 2.35, 2.96], [6.79, 11.27, 4.72], [8.26, 3.9, 11.34], [5.98, 8.11, 2.87], [11.59, 10.43, 13.85], [3.95, 12.35, 7.9], [10.29, 7.97, 2.73], [13.53, 0.53, 4.12], [12.46, 4.02, 8.64], [4.62, 11.32, 1.39], [6.95, 3.83, 3.48], [5.62, 7.36, 12.92], [11.11, 0.17, 0.78], [2.84, 10.13, 12.86], [11.92, 3.56, 2.97], [5.39, 2.0, 9.91], [2.93, 4.37, 12.16], [6.45, 0.0, 2.04], [2.16, 4.84, 8.8], [5.42, 9.67, 9.75], [14.03, 0.88, 12.37], [14.08, 6.65, 10.57], [10.96, 6.36, 6.04], [11.09, 13.04, 10.94], [11.31, 11.48, 3.54], [1.96, 1.33, 7.48], [8.76, 7.56, 9.73], [7.73, 3.96, 7.05], [8.55, 10.77, 7.76], [5.29, 2.94, 13.88], [8.96, 2.74, 0.66], [13.68, 6.37, 3.16], [9.06, 7.37, 13.51], [8.53, 10.68, 11.69], [5.61, 5.91, 9.58], [14.05, 4.14, 14.03], [6.96, 7.55, 6.34], [12.09, 9.95, 9.49], [9.22, 1.15, 8.86], [3.07, 13.07, 4.12], [0.12, 13.32, 9.24], [5.06, 13.0, 11.76]]}}, "density": {"method": "The volume that VASP's r²SCAN+rVV10 gave after the learned potential's quench.", "known_error": "It was about 4% under the measured density in 32 chalcogenide glasses and films.", "g_per_cm3": 4.95}, "thermal_conductivity": {"method": "Calculated by the harmonic theory of Allen and Feldman, in r²SCAN+rVV10 without spin, by our plane-wave PAW DFT code. That relaxed the cell's atoms again at its volume, to 0.003 eV/Å, and found its force constants by perturbation theory, at 420 eV and Γ. They were interpolated to 4×4×4 wavevectors, with the long-ranged forces of the Born charges. A mode's diffusivity sums its couplings to the others by the heat flux, and we gave that sum's delta function a Gaussian's standard deviation of 0.42 meV, which is four spacings of the lower half of the modes. The modes have Bose–Einstein statistics, and the structure is frozen at every temperature. Anharmonicity, the long free paths of sound waves, any electrons' heat and a film's interfaces are left out.", "known_error": "It usually reads low, and it failed its check on changes. For about 35 chalcogenide glasses and films at room temperature, it gave a median of about 0.75 of the measured value, and 0.6 to 1.15 for eight in ten. Most bulk selenides read about 0.7, as did Ge₂Sb₂Te₅, the best-measured film, while one laboratory's films and two Te-rich glasses mostly read high. It followed the changes among bulk Ge–Ga–Se glasses, but among like tellurides it did worse than assuming none. Other temperatures are unchecked, and many such glasses soften or crystallise below 600 K.", "at_300_k_w_per_m_k": 0.181, "along_x_y_and_z_at_300_k_w_per_m_k": [0.175, 0.18, 0.188], "by_temperature_w_per_m_k": {"100 K": 0.158, "150 K": 0.171, "200 K": 0.177, "250 K": 0.179, "300 K": 0.181, "400 K": 0.183, "500 K": 0.183, "600 K": 0.184}}, "dielectric_response": {"method": "Perturbation theory in r²SCAN+rVV10 by our DFT code, on one shifted k-point, with the ions' part from the harmonic modes at Γ. One soft mode can dominate that part in a cell.", "known_error": "These weren't checked against measurements, and defect levels in a quenched cell's gap can inflate them. In 99 chalcogenide cells the electronic constant was a median 6% above that of a method in VASP, and the static one 9%. In this cell, the program warned that the k-points may be too few for this response.", "electronic_dielectric_constant": 8.52, "static_dielectric_constant": 19.1, "mean_born_charges_e": {"Ga": 2.54, "Sb": 2.68, "Se": -1.89}}, "run_times": ["r²SCAN+rVV10 relaxation, perturbation theory with a field and Allen–Feldman sums in our DFT code (100 atoms): 3,557 s on 16 vCPUs (AMD EPYC)."]}